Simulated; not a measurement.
{"formula": "Tl2Cu2MnBr6", "space_group": "C2/m", "property": "orbital make-up of the electronic states", "method": {"name": "r²SCAN+U+rVV10 (U = 1.7 eV on Mn), with Löwdin's projections of the states", "program": "our DFT code", "known_error": "In our tests on eleven compounds of Cr to Ni, VASP's U, which acts on other orbitals than our DFT code's, gave the d states 1 to 9 points more of the valence edge, in one made the lowest empty state another band's, and moved the d states' centre up by up to 0.4 eV and the anion's p down by up to 0.6 in the five where those were compared, while another choice of orbitals often changes a share by 10 to 60% of itself."}, "notes": ["Our DFT code projects the states on free atoms' orbitals, made orthogonal by Löwdin's method, and our own script averages over energy, so counts and shares are approximate.", "A shell's centre is the mean energy of the middle 80% of its filled states, over all its element's atoms, and its marks are the means around their 10% and 90% points. Its count includes its share of the bonds, so a formally empty shell has one too.", "Energies are from the valence-band top, and states are counted down to −12 eV, or −17 for Tl 6s, Tl 6p and Br 4p. A shell may have gaps between its marks, so its centre is a mean and needn't be a level. Weight in a distant band can pull a mark far out, and the centre too.", "The U lowers the filled states of the shell that it acts on and raises the empty ones, so these figures depend on its size.", "The shares of the highest filled and the lowest empty state are means over any states that are degenerate with them. Those within 0.3 eV can differ, since a flatter band nearby can outweigh that state.", "These states are calculated without spin–orbit coupling, which would split Br 4p and Tl 6p.", "The remaining notes are on the crystal's structure and ground state.", "r²SCAN binds monovalent Cu in halides too weakly against divalent Cu and the metal, by 0.3 to 0.5 eV for each Cu atom in our tests against measurement. So it makes the real CuCl, CuBr and CuI unstable, and halides with less Cu too stable.", "In our tests on five chlorides and bromides, the gap in r²SCAN with a U was up to 1.5 eV too narrow.", "r²SCAN+U+rVV10 can choose the wrong magnetic order, or give one to a crystal that really has none."], "caution": "Some of these results are doubtful; see the notes after them.", "structure": {"cell": {"a": 13.457, "b": 7.437, "c": 7.445, "beta": 124.56}, "sites": [["Tl", "4i", 0.2554, 0, 0.7336], ["Cu", "4i", 0.4401, 0, 0.2815], ["Mn", "2a", 0, 0, 0], ["Br", "4i", 0.238, 0, 0.1657], ["Br", "8j", 0.0498, 0.2435, 0.3013]], "relaxed_in": "r²SCAN+U+rVV10 (U = 1.7 eV on Mn)", "starting_structure": "a calculated one from the Alexandria database"}, "values": {"filled_shells": {"Tl 6s": {"electrons_per_atom": 2.0, "centre_eV": -4.63, "lower_mark_eV": -5.8, "upper_mark_eV": -1.9}, "Tl 6p": {"electrons_per_atom": 0.8, "centre_eV": null, "lower_mark_eV": null, "upper_mark_eV": -1.5}, "Cu 3d": {"electrons_per_atom": 9.8, "centre_eV": -1.12, "lower_mark_eV": -3.0, "upper_mark_eV": -0.3}, "Mn 3d": {"electrons_per_atom": 5.2, "centre_eV": -4.21, "lower_mark_eV": -5.3, "upper_mark_eV": -2.2}, "Br 4p": {"electrons_per_atom": 5.5, "centre_eV": -3.13, "lower_mark_eV": -5.1, "upper_mark_eV": -1.2}}, "shares_within_0.3_eV_of_the_valence_band_top_percent": {"Cu 3d": 63, "Br 4p": 31, "Mn 3d": 2, "Tl 6p": 1, "Tl 6s": 1, "the rest": 2}, "shares_within_0.3_eV_of_the_conduction_band_bottom_percent": {"Tl 6p": 31, "Br 4p": 8, "Mn 3d": 5, "Cu 3d": 3, "Tl 6s": 1, "the rest": 52}, "shares_of_the_highest_filled_state_percent": {"Cu 3d": 60, "Br 4p": 35, "Mn 3d": 3, "the rest": 2}, "shares_of_the_lowest_empty_state_percent": {"Br 4p": 10, "Cu 3d": 4, "Tl 6s": 3, "Mn 3d": 2, "Tl 6p": 1, "the rest": 79}}, "ground_state": {"method": "r²SCAN+U+rVV10", "program": "our DFT code", "energy_above_hull_meV_per_atom": 69, "magnetic_order": "antiferromagnetic"}, "notes_on_the_results": {"notes": ["Part of Tl 6p lies far down, among the s bands, which pull its lower mark down to −15.4 eV, and can pull its centre too, which comes out at −5.05 eV, so neither is given as a value.", "The rest of the states lies in shells that aren't named, such as most elements' outer s, or in no orbital, as between the atoms. At the conduction-band bottom it is so large that the named shells are a poor description. Most metals' empty p shells aren't projected on, so their neighbours' counts and shares take in part of that weight."]}, "run_times": {"this_property": ["Our DFT code, r²SCAN+U+rVV10 single point with density of states (22 atoms, 48 k-points, 384-point k-mesh for the density of states, spin-polarised): 6.6 min on 16 vCPUs (Intel Xeon)."]}}